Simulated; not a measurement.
{"material": "amorphous SiO₂/largely crystalline HfO₂ with an oxide layer of 75% Sr and 25% Sc", "family": "dipole layers between amorphous silica and largely crystalline hafnia", "design": {"dopant": "Sc", "codopant": "Sr", "share": 75}, "added_cations_1e14_per_cm2": {"Sc": 1.81, "Sr": 5.44}, "method": "Learned potentials made this structure. NEP89 quenched the two films, and PET-MAD relaxed them, and then, with every mass set to 25 u, melted the middle of the stack at 5000 K, held it at 3200 K for 4.5 ps, cooled it to 1400 K in 9 ps and then to 100 K, and relaxed it. r²SCAN at 500 eV (PAW, Γ point, dipole correction) then relaxed it for up to 12 steps, towards 0.12 eV/Å. Atoms tagged 0 stayed where the potentials put them, and those tagged 2 moved as one body. The undoped stacks' and crystalline oxides' values were calculated beforehand in the DFT code, with the same PAW files. A threshold shift is the vacuum step of a blank, which is the same stack with a layer of HfO₂, less this stack's.", "check_against_measurements": "This method missed its check: for six elements, differences between mean shifts were 0.32 V off, where 0.25 was allowed and predicting no change gives 0.44. That supports a large change's direction, and not its size. The other quantities are unchecked. Measured with Sc alone, in other stacks: −0.05 V for a whole film of its oxide, with fixed charge taken out (Adachi et al., ECS Transactions 11(4), 157, 2007). Measured with Sr alone, in other stacks: the most negative of five caps of unknown dose (Kirsch et al., Applied Physics Letters, 2008), whose shifts were 0.25 to 0.6 V in size (Sivasubramani et al., VLSI Symposium 2007).", "limits": "There is no silicon channel, gate metal or fixed charge, and the layer was put at the interface by hand. The potentials have no explicit long-range electrostatics. PET-MAD's energies favour large dipoles more than r²SCAN's do, so it probably exaggerates differences between layers. The slab's free faces can set its gap. The melt's height is fixed by an assumed volume for each oxide, which the added thickness mostly repeats.", "note": "This is one small glass. Its step scatters from glass to glass by 0.6 to 1.2 V, depending on the layer, so only the mean of many is a prediction. A state's shares are as the DFT code divides it among the atoms, and another division would give other shares.", "zero_of_the_shifts": "The blank only adds HfO₂ to HfO₂, which should shift nothing, yet its vacuum step lies 0.26 ± 0.05 V from that of the stack with no layer, for an unknown cause. So the zero of these shifts is unsure by about that much, and those from the blank were mostly more negative than the measured ones.", "threshold_shift_of_all_cells_V": {"mean": -0.955, "standard_error": 0.077, "cells": 127, "mean_from_the_stack_with_no_layer": -0.691}, "r2SCAN": {"vacuum_step_hafnia_less_silica_eV": 0.616, "slab_gap_eV": 3.266, "highest_filled_state_shares": {"Si": 0.0, "O": 0.94, "Hf": 0.06, "Sc": 0.0, "Sr": 0.0}, "lowest_empty_state_shares": {"Si": 0.23, "O": 0.71, "Hf": 0.0, "Sc": 0.0, "Sr": 0.06}, "threshold_shift_V": -2.034, "largest_force_left_eV_per_angstrom": 0.096, "dopants": {"Sc": {"effective_coordination_number": 5.52, "oxygen_bond_angstrom": 2.088, "share_of_its_oxygens_on_Si": 0.1, "share_of_its_oxygens_on_Hf": 0.9}, "Sr": {"effective_coordination_number": 4.57, "oxygen_bond_angstrom": 2.497, "share_of_its_oxygens_on_Si": 0.61, "share_of_its_oxygens_on_Hf": 0.52}}, "Si_O_Si_bridges": 42, "oxygens_on_one_Si": 12, "O_O_bonds": 0}, "structure_from_the_learned_potentials": {"cell_angstrom": [10.5, 10.5, 29.0], "elements": "Si O O Si Si Si Si O O Si Si O Si O O O O O O Si O O Si O O O O Si O Si O Si O O O O O O Si O O O Si O Si O Si Si O Si O Si Si O O Si O O O O O O O Si O Si O O O O O O O O O Hf Hf Hf O O O Hf O Hf O Hf O Hf Hf Hf O O O Hf O O Hf Hf O O Hf Hf O O O Hf O O Hf O O Hf O O O O O Hf Hf O O Hf O O Hf O O Hf Hf O O O O O O O O O O O Hf O O O Sc O Sr O O O Sr O Sr Sr Sc Sr Sr O O O O", "tags": "00011000001101010111011001100101111101110100111110001101111001001010101012121222221222212211211211212121112211121121212211221222211121121121112211111111111111111", "positions_angstrom": [[0.76, 0.581, 5.88], [4.452, 4.374, 8.046], [8.65, 3.185, 6.769], [5.916, 6.472, 15.65], [9.847, 5.193, 10.363], [4.683, 7.5, 6.579], [5.706, 1.906, 5.972], [0.191, 9.733, 6.586], [2.17, 0.05, 5.227], [8.631, 1.666, 6.18], [7.629, 4.208, 12.255], [4.678, 7.784, 10.405], [9.533, 9.768, 7.729], [10.28, 2.839, 13.492], [4.379, 6.017, 5.966], [0.097, 5.547, 13.512], [1.183, 1.844, 6.805], [1.588, 1.042, 10.472], [8.505, 5.233, 11.285], [9.135, 1.834, 12.821], [5.341, 3.475, 5.708], [5.704, 9.87, 8.985], [2.94, 6.782, 16.042], [3.704, 10.429, 7.482], [3.813, 7.754, 7.935], [3.429, 1.2, 12.363], [10.249, 6.805, 10.182], [9.352, 4.511, 7.373], [2.787, 3.875, 6.069], [1.353, 5.295, 12.497], [4.206, 8.718, 5.589], [9.873, 4.287, 14.215], [10.154, 10.094, 9.233], [10.055, 4.259, 15.796], [8.137, 2.696, 11.822], [6.786, 9.13, 11.278], [7.197, 1.58, 5.43], [6.972, 7.332, 9.242], [3.299, 4.185, 9.246], [4.313, 5.924, 15.669], [8.646, 0.603, 7.422], [3.343, 3.345, 10.643], [1.56, 3.396, 7.016], [2.054, 3.38, 8.562], [3.47, 7.31, 9.419], [0.637, 4.59, 11.164], [0.977, 7.683, 10.804], [3.031, 1.733, 10.928], [2.079, 8.079, 9.704], [7.62, 7.162, 7.728], [9.89, 1.242, 5.187], [4.726, 0.668, 8.512], [6.107, 8.596, 9.949], [1.868, 5.552, 16.197], [8.622, 8.436, 7.725], [0.28, 0.091, 10.642], [6.076, 4.341, 12.189], [4.146, 1.192, 9.864], [6.334, 6.662, 14.119], [9.582, 4.357, 8.969], [0.354, 4.46, 6.737], [0.573, 9.142, 11.448], [4.675, 0.869, 5.252], [4.265, 4.461, 6.421], [9.861, 0.79, 11.777], [3.661, 10.243, 5.857], [3.16, 5.739, 9.734], [8.454, 5.859, 7.144], [1.713, 6.858, 12.0], [5.608, 1.663, 7.589], [8.269, 4.404, 13.8], [6.298, 7.531, 6.841], [9.951, 3.109, 18.125], [6.509, 1.519, 23.811], [4.719, 4.847, 20.169], [5.071, 1.518, 22.285], [3.124, 9.631, 16.562], [10.327, 5.013, 22.281], [6.184, 10.266, 21.998], [8.954, 5.012, 23.749], [3.658, 6.773, 21.806], [10.321, 1.517, 22.282], [6.731, 1.099, 16.617], [5.069, 8.519, 22.291], [3.656, 10.271, 21.803], [7.657, 10.266, 23.383], [8.916, 3.257, 21.798], [3.269, 6.94, 19.618], [7.659, 6.765, 23.383], [7.66, 3.262, 23.381], [1.925, 3.128, 17.754], [2.239, 1.661, 20.01], [3.698, 8.523, 23.763], [0.88, 1.528, 18.554], [7.32, 6.379, 18.848], [8.91, 6.767, 21.799], [3.49, 10.265, 19.709], [8.766, 10.099, 19.668], [1.257, 8.518, 23.81], [9.761, 4.981, 20.012], [2.407, 6.767, 23.388], [8.727, 3.05, 19.714], [6.192, 3.266, 21.99], [6.588, 5.22, 16.42], [10.108, 8.544, 20.149], [3.385, 3.355, 19.568], [0.943, 3.265, 21.99], [6.515, 5.013, 23.811], [0.655, 4.88, 17.701], [7.552, 8.533, 20.171], [4.852, 8.572, 20.197], [2.408, 3.265, 23.384], [2.132, 5.229, 19.2], [3.027, 8.006, 14.949], [0.936, 6.767, 21.997], [4.836, 9.947, 18.019], [0.934, 10.268, 21.997], [9.016, 6.889, 19.691], [2.404, 10.268, 23.387], [8.95, 8.517, 23.754], [10.164, 6.831, 17.836], [7.045, 9.769, 15.876], [3.7, 1.518, 23.759], [3.665, 3.264, 21.802], [6.209, 8.186, 18.678], [6.184, 6.768, 22.0], [1.263, 5.015, 23.81], [10.321, 8.518, 22.283], [5.076, 5.015, 22.286], [6.088, 7.936, 16.445], [4.614, 3.238, 17.948], [7.963, 9.179, 17.842], [8.906, 10.268, 21.796], [7.582, 1.236, 19.614], [4.771, 1.54, 20.078], [6.51, 8.516, 23.813], [2.35, 8.634, 19.856], [10.066, 1.476, 20.171], [1.257, 1.521, 23.812], [2.318, 0.184, 18.029], [10.04, 8.779, 16.921], [1.101, 9.413, 15.958], [3.703, 5.016, 23.755], [8.95, 1.512, 23.756], [5.982, 1.641, 18.419], [3.346, 0.611, 15.335], [3.28, 3.256, 15.691], [4.843, 6.704, 18.419], [6.266, 9.635, 14.142], [7.196, 3.445, 18.528], [7.872, 3.148, 16.111], [2.806, 7.625, 17.433], [2.059, 9.98, 13.651], [4.516, 6.05, 12.667], [5.89, 4.979, 18.383], [7.927, 8.105, 13.136], [5.996, 0.784, 12.542], [8.83, 8.925, 15.347], [10.1, 10.469, 18.048], [2.599, 4.644, 13.196], [8.214, 1.175, 13.927]]}, "structure_after_r2SCAN": {"cell_angstrom": [10.5, 10.5, 29.0], "elements": "Si O O Si Si Si Si O O Si Si O Si O O O O O O Si O O Si O O O O Si O Si O Si O O O O O O Si O O O Si O Si O Si Si O Si O Si Si O O Si O O O O O O O Si O Si O O O O O O O O O Hf Hf Hf O O O Hf O Hf O Hf O Hf Hf Hf O O O Hf O O Hf Hf O O Hf Hf O O O Hf O O Hf O O Hf O O O O O Hf Hf O O Hf O O Hf O O Hf Hf O O O O O O O O O O O Hf O O O Sc O Sr O O O Sr O Sr Sr Sc Sr Sr O O O O", "tags": "00011000001101010111011001100101111101110100111110001101111001001010101012121222221222212211211211212121112211121121212211221222211121121121112211111111111111111", "positions_angstrom": [[0.76, 0.581, 5.88], [4.452, 4.374, 8.046], [8.65, 3.185, 6.769], [5.385, 6.231, 15.533], [9.75, 5.219, 10.341], [4.683, 7.5, 6.579], [5.706, 1.906, 5.972], [0.191, 9.733, 6.586], [2.17, 0.05, 5.227], [8.631, 1.666, 6.18], [7.526, 4.161, 12.016], [4.685, 7.804, 10.398], [9.533, 9.768, 7.729], [10.101, 2.865, 13.491], [4.379, 6.017, 5.966], [-0.154, 5.552, 13.538], [1.183, 1.844, 6.805], [1.556, 1.039, 10.422], [8.352, 5.326, 11.157], [9.032, 1.868, 12.696], [5.341, 3.475, 5.708], [5.699, 9.873, 8.978], [2.434, 6.59, 15.97], [3.704, 10.429, 7.482], [3.813, 7.754, 7.935], [3.356, 1.164, 12.35], [10.217, 6.798, 10.098], [9.352, 4.511, 7.373], [2.787, 3.875, 6.069], [1.113, 5.251, 12.557], [4.206, 8.718, 5.589], [9.553, 4.28, 14.175], [10.139, 10.1, 9.214], [9.547, 4.224, 15.753], [8.238, 2.753, 11.552], [6.842, 9.12, 11.235], [7.197, 1.58, 5.43], [6.952, 7.319, 9.221], [3.305, 4.173, 9.251], [3.791, 5.717, 15.597], [8.646, 0.603, 7.422], [3.309, 3.345, 10.654], [1.56, 3.396, 7.016], [2.054, 3.38, 8.562], [3.484, 7.309, 9.428], [0.458, 4.565, 11.199], [0.925, 7.642, 10.787], [2.988, 1.718, 10.923], [2.076, 8.023, 9.728], [7.62, 7.162, 7.728], [9.89, 1.242, 5.187], [4.726, 0.668, 8.512], [6.119, 8.595, 9.938], [1.362, 5.365, 16.144], [8.622, 8.436, 7.725], [0.255, 0.086, 10.629], [5.976, 4.169, 11.83], [4.109, 1.205, 9.841], [5.823, 6.432, 14.004], [9.582, 4.357, 8.969], [0.354, 4.46, 6.737], [0.538, 9.117, 11.385], [4.675, 0.869, 5.252], [4.265, 4.461, 6.421], [9.868, 0.772, 11.792], [3.661, 10.243, 5.857], [3.211, 5.728, 9.761], [8.454, 5.859, 7.144], [1.567, 6.785, 12.014], [5.608, 1.663, 7.589], [8.009, 4.402, 13.598], [6.298, 7.531, 6.841], [9.364, 2.89, 17.984], [5.88, 1.291, 23.684], [4.154, 4.59, 20.039], [4.442, 1.29, 22.158], [2.612, 9.433, 16.504], [9.698, 4.785, 22.154], [5.554, 10.039, 21.871], [8.325, 4.784, 23.622], [3.028, 6.545, 21.679], [9.692, 1.289, 22.155], [6.229, 0.892, 16.464], [4.44, 8.291, 22.164], [3.026, 10.043, 21.676], [7.027, 10.038, 23.256], [8.286, 3.03, 21.671], [2.676, 6.749, 19.506], [7.03, 6.537, 23.256], [7.031, 3.034, 23.254], [1.358, 2.921, 17.673], [1.636, 1.434, 19.915], [3.069, 8.295, 23.636], [0.301, 1.32, 18.449], [6.74, 6.149, 18.705], [8.28, 6.54, 21.672], [2.89, 10.05, 19.606], [8.168, 9.88, 19.55], [0.628, 8.29, 23.683], [9.176, 4.755, 19.87], [1.777, 6.54, 23.261], [8.141, 2.825, 19.581], [5.563, 3.038, 21.863], [6.071, 4.969, 16.268], [9.498, 8.33, 20.013], [2.81, 3.118, 19.459], [0.314, 3.037, 21.863], [5.886, 4.786, 23.684], [0.098, 4.698, 17.65], [6.94, 8.309, 20.069], [4.231, 8.346, 20.062], [1.779, 3.037, 23.257], [1.566, 5.021, 19.125], [2.57, 7.841, 14.906], [0.306, 6.539, 21.87], [4.293, 9.722, 17.884], [0.304, 10.04, 21.87], [8.421, 6.667, 19.566], [1.775, 10.041, 23.26], [8.321, 8.289, 23.626], [9.626, 6.623, 17.752], [6.505, 9.511, 15.853], [3.07, 1.29, 23.632], [3.036, 3.036, 21.675], [5.623, 7.941, 18.583], [5.555, 6.54, 21.873], [0.634, 4.787, 23.683], [9.691, 8.29, 22.156], [4.446, 4.787, 22.159], [5.54, 7.69, 16.325], [4.04, 3.019, 17.816], [7.397, 8.939, 17.755], [8.277, 10.04, 21.669], [6.986, 1.016, 19.47], [4.172, 1.323, 19.93], [5.881, 8.289, 23.686], [1.734, 8.433, 19.752], [9.46, 1.254, 20.04], [0.628, 1.293, 23.685], [1.741, -0.027, 17.923], [9.567, 8.582, 16.832], [0.58, 9.221, 15.818], [3.074, 4.788, 23.628], [8.32, 1.284, 23.629], [5.409, 1.428, 18.273], [2.89, 0.43, 15.299], [2.742, 3.07, 15.637], [4.262, 6.464, 18.308], [5.943, 9.452, 14.019], [6.622, 3.217, 18.385], [7.454, 2.94, 16.007], [2.251, 7.44, 17.357], [1.806, 9.817, 13.575], [4.264, 5.642, 12.435], [5.303, 4.742, 18.248], [7.558, 7.829, 13.173], [5.888, 0.648, 12.478], [8.319, 8.732, 15.302], [9.521, 10.271, 17.918], [2.31, 4.496, 13.225], [7.964, 1.276, 13.702]]}, "run_times": ["melt and quench of 2 cells with the learned potential PET-MAD, 64 runs (161 atoms): 1,983 to 5,101 s each on 4 vCPUs (AMD EPYC, Intel Xeon).", "r²SCAN relaxation, 127 runs (161 atoms): 94 to 748 s each on 16 vCPUs (AMD EPYC, Intel Xeon).", "HSE06 single point, 4 runs (161 atoms): 388 to 964 s each on 16 vCPUs (AMD EPYC, Intel Xeon)."]}